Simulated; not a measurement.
{"formula": "Cd2ZnO3", "space_group": "Imm2", "property": "point defect", "of": {"defect": "Cd on Zn's site"}, "method": {"name": "r²SCAN supercell at one k-point, searched from several starting structures in PBEsol, corrected for its size, and set against HSE06's band edges", "program": "VASP 6.6.1, with our DFT code for the band edges and the permittivity, and pydefect 0.10.1 for the correction"}, "notes": ["Charges from +2 to −2 were calculated, in a supercell of 54 atoms whose images lie 10.3 Å apart. There, at one mean-value k-point, away from Γ, VASP relaxed 17 defect structures with PBEsol, and then, with r²SCAN, the best at each charge that the defect held. A relaxation stops, often at its first step in the second functional, once it is predicted to gain under 4 meV more in the first or 8 meV in the second, and that gain is counted. One that runs out of steps may have up to 50 meV left. The size correction (after Kumagai and Oba) uses a static permittivity of 11.1 to 11.8 by axis, from our DFT code's perturbation theory with r²SCAN. That functional gives this crystal a direct gap of only 0.23 eV, so the permittivity is a rough one, from a coarse k-mesh that avoids the points of high symmetry.", "An electron that might trap itself beside it wasn't sought. Only the nearest neighbours are listed, so longer bonds may be left out.", "The remaining notes are on the crystal's structure and ground state.", "The gap of an oxide of Zn, Cd, In or tetravalent Sn in r²SCAN is often half the real one."], "caution": "Some of these results are doubtful; see the notes after them.", "structure": {"cell": {"a": 3.42, "b": 10.414, "c": 4.924}, "sites": [["Cd", "4d", 0, 0.3369, 0], ["Zn", "2a", 0, 0, 0.0044], ["O", "2b", 0, 0.5, 0.7157], ["O", "4d", 0, 0.1548, 0.7773]], "relaxed_in": "r²SCAN", "starting_structure": "a calculated one from the Alexandria database"}, "values": {"host_band_gap_eV": 1.26, "stable_charges": [0], "transition_levels": [], "formation_energy_with_fermi_level_at_valence_band_top_eV": {"0": 0.34}, "formation_energy_with_fermi_level_in_mid_gap_eV": 0.34, "growth_for_these_energies": {"favours_the_defect": "most", "chemical_potentials_from_elements_at_0_K_eV": {"Cd": 0.0, "Zn": -0.76}, "in_equilibrium_with": ["the phases into which the crystal would decompose, in its place", "solid CdO from the Materials Project", "solid ZnO from the Materials Project"]}}, "ground_state": {"method": "r²SCAN", "program": "our DFT code", "energy_above_hull_meV_per_atom": 77, "magnetic_order": "none"}, "notes_on_the_results": {"notes": ["Aligned by the mean electrostatic potential, HSE06's valence-band top lies 0.74 eV below r²SCAN's, and its conduction-band bottom 0.31 eV above r²SCAN's, whose gap is 0.22 eV with the supercell's settings. Unless it is said below, a deep level stays put while those edges move, so its depth changes by that edge's shift.", "The defect is neutral at every Fermi level, with no level in the gap.", "At a charge of 0, it has 4 O at 2.15 to 2.18 Å, where Zn had 4 O at 1.96 to 2.00 Å.", "These energies put the crystal 77 meV per atom above its competing phases of other formulas, so it is taken as level with them, which narrows the chemical potentials' range or fixes them.", "With the Fermi level at the valence-band top, the formation energy is 1.34 eV at a charge of +2. By these runs that charge is never stable, and in a larger cell the defect may not keep it.", "O₂ is taken as no richer than at 1000 K and 1 bar, and all else is at 0 K. No growth is in equilibrium with so unstable a crystal. Its own atoms' chemical potentials are on average 0.08 eV higher than those that are used, and one element's may be many times that, which would shift the formation energies, but not the levels."], "on_the_method": {"known_error": "This sort of defect wasn't checked systematically, but donors' levels deeper than 0.1 eV were 0.4 eV from measured ones on average, and anion vacancies' 0.6 eV; formation energies were 0.5 eV off for Schottky and Frenkel pairs, nearly all in halides, and a like calculation of neutral oxygen vacancies was 0.8 eV off."}}, "run_times": {"this_property": ["Our DFT code, r²SCAN single point (6 atoms, 120 k-points): 5 s on 4 vCPUs (Intel Xeon 6975P-C).", "Our DFT code, HSE06 single point (6 atoms, 243 k-points): 35 s on 16 vCPUs (AMD EPYC).", "Our DFT code, r²SCAN single point with band energies (6 atoms, 243 k-points, bands at 4 k-points): 11 s on 4 vCPUs (Intel Xeon 6975P-C).", "Our DFT code, r²SCAN DFPT permittivity and Born charges with their ground state (6 atoms, 135 k-points): 6.2 min on 4 vCPUs (AMD EPYC 7R32).", "Our DFT code, r²SCAN DFPT Γ-point phonons with their ground state (6 atoms, 135 k-points): 12 min on 4 vCPUs (Intel Xeon 6975P-C).", "pydefect, finite-size charge corrections, 15 runs: 2 to 3 s each on 4 vCPUs (AMD EPYC), summing to 39 s.", "Its runs, timed or not, include those on the perfect crystal, and any on an element, but not those behind its hull of competing phases."]}}